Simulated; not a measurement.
{"formula": "MnNbO4", "space_group": "I-4m2", "property": "optical response and colour of a metal", "method": {"name": "r²SCAN+U (U = 1.7 eV on Mn)", "program": "dft", "known_error": "In our tests on 21 metals, its reflectance near 633 nm missed the measured one by 4 percentage points in the median, but by 19 to 28 in copper, TiN and AuAl₂, and in an earlier test by 38 in VN."}, "notes": ["The spectrum is that of independent particles, without local fields or spin–orbit coupling. The free electrons' damping isn't calculated, but taken as 0.1 eV. The transitions between bands are smeared by 0.1 eV, and their lifetimes, which would smooth peaks and dips, are left out.", "A reflectance is a flat surface's at normal incidence, and the colour is that of its mirror reflection in daylight. They and ε are means over polarisations. The film is free-standing and has that mean ε, and the sunlight is AM1.5G. The sphere is far smaller than the wavelength, and a value for a range is a mean over photon energy. The dip is the lowest clear local minimum from 390 to 750 nm, and its place is only rough.", "These are the figures of the magnetic order that is given, and can change much with that order. The plasma energy and colour can be far off if the moments are false.", "The remaining notes are on the crystal's structure and ground state.", "r²SCAN+U can choose the wrong magnetic order, or give one to a crystal that really has none."], "caution": "Some of these results are doubtful; see the notes after them.", "structure": {"cell": {"a": 3.822, "c": 10.136}, "sites": [["Mn", "2a", 0, 0, 0], ["Nb", "2c", 0, 0.5, 0.25], ["O", "4e", 0, 0, 0.2155], ["O", "4f", 0, 0.5, 0.049]], "relaxed_in": "r²SCAN+U (U = 1.7 eV on Mn)", "starting_structure": "a calculated one from the Materials Project"}, "values": {"unscreened_plasma_energy_of_free_electrons_eV": null, "polarisation_of_plasmon_and_onset": "none, as they are those of the mean ε", "lowest_plasmon_eV": null, "interband_onset_eV": 0.76, "reflectance_percent": {"450 nm": 22, "550 nm": 16, "633 nm": 18, "650 nm": 21}, "permittivity_at_633_nm": {"ε1": 3.7, "ε2": 2.9}, "dip_in_reflectance": {"wavelength_nm": 600, "reflectance_percent": 14}, "interband_ε2": {"0.5 eV": 0.02, "0.75 eV": 0.93, "1 eV": 3.3, "1.25 eV": 4.0, "1.5 eV": 3.4, "2 eV": 2.2, "3 eV": 2.8, "5 eV": 5.6}, "colour_CIELAB": {"L*": 47, "a*": 3, "b*": -11, "C*": 11}, "sunlight_absorbed_by_an_opaque_piece_percent": 78, "daylight_through_a_10_nm_film_percent": 84, "width_of_hyperbolic_range_eV": 0.0, "absorption_of_a_small_sphere_in_water_um2_per_um3": {"400 to 700 nm": 4.9, "700 to 1350 nm": 3.8}, "mean_interband_ε2_from_800_to_2500_nm": 2.5}, "ground_state": {"method": "r²SCAN+U", "program": "dft", "energy_above_hull_meV_per_atom": 72, "magnetic_order": "ferromagnetic", "kind_of_order_is_decided_in_this_method": false}, "notes_on_the_results": {"notes": ["In this method it is a semimetal, whose few free carriers depend on how the Fermi level is smeared. Their plasma energy comes out about 0.2 eV (0.2 across c and 0.1 along c), which is too rough to count as a value, and the plasmon gets none either.", "Up to 8 eV, the mean ε₂ of the transitions between bands has local peaks of 4.1 at 1.2 eV, 4.9 at 3.6 eV, 5.6 at 4.9 eV and 5.8 at 5.8 eV. It first reaches 1 at 0.76 eV.", "At 633 nm, depending on the polarisation, it reflects 19% across c and 16% along c, a contrast of 2 points by the unrounded values.", "Between 0.5 and 5 eV, a small sphere of it in water absorbs with its most prominent peak at 3.72 eV, where its cross-section for each volume is 21 μm² per μm³ and ε is 3.4 + 4.7i for the polarisation that absorbs most. By 5 eV that cross-section has risen further, to 34. The sphere's plasmon needs ε₁ near −3.5 and a small ε₂.", "From 6.97 eV to 7.51 eV, ε₁ is negative for one polarisation and positive for another, and that is the widest of several such stretches. But to count as hyperbolic it has to be larger in size than ε₂ in both, and no such range is 0.05 eV wide. Within that stretch it comes nearest at 7.28 eV, where ε is −0.25 + 3.6i across c and 3.0 + 3.4i along c.", "The remaining notes are on the crystal's structure and ground state.", "Another structure of this formula, one built by analogy in space group Cmmm, lies 52 meV per atom below the crystal.", "The magnetic order is undecided, since the lowest states are too close to rank with confidence.", "The gap depends on the order: in r²SCAN+U and on the same k-points, another state, with opposed spins and no net moment, has a gap of 0.20 eV.", "The Mn ions lie on a symmetry axis and, by a rough count from the net moment, may have their d level partly filled, and no run started from a Jahn–Teller distortion that alternates from ion to ion. So r²SCAN+U could have missed a gap that needs such a distortion, or an order of the orbitals or charges.", "The crystal comes out as a metal with its U, which suits insulators: a U favours moments, and an order of charges or orbitals that would open a gap can be missed."]}, "run_times": {"this_property": ["r²SCAN+U single point with independent-particle optics (6 atoms, 1,200 k-points, 300-point k-mesh for the optics, 64 bands, k·p interpolation between the k-points, spin-polarised): 70 s on 4 vCPUs (Intel Xeon)."]}}